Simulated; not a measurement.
{"film": "amorphous Ga–Zn oxide (Ga:Zn = 1:2)", "defect": "one H in an oxygen vacancy", "method": "Plane-wave PAW DFT in VASP 6.6.1, with the potentials In_d, Ga_d_GW, Zn, O and H, at 450 eV, in a periodic amorphous cell of about 72 metal atoms, made self-consistent at the one k-point (¼, ¼, ¼). Each run begins with a rough one in PBEsol, which in a charged cell gives a BRMIX warning, as it starts from neutral atoms. Every run is a single point at a structure that r²SCAN relaxed in our DFT code, in a cell that a learned potential had quenched. A defect's structure is a minimum from a search about one site. It needn't be the lowest there, nor its charge the stable one. The cell has one defect for about 100 O, and a uniform background cancels any charge. Its O are matched to the perfect film's by the least movement, which also names any vacant site, and a distance from the defect is from the nearest of that site and its H. r²SCAN and LAK are meta-GGAs, and HSE06 is a screened hybrid. A quadrupole coupling, as NMR sees it, is C_Q = eQV_zz/h, where V_zz is the largest principal value in size of the electric field gradient at the nucleus, with the atoms at rest and no spin. η is that tensor's asymmetry, from 0 to 1, and near 1 the sign of C_Q means little. Q is 2.85783 for ²H, −25.58 for ¹⁷O, 772 for ¹¹⁵In, 107 for ⁷¹Ga and 122 for ⁶⁷Zn, in mb (Pyykkö, Mol. Phys. 116, 1328, 2018), the last good to 8%. The cores are frozen, so their polarisation is left out. The atoms described are any H, any hydroxyl's O, the nearest metal to any H on metal and, where electrons are trapped, the nearby metal or pair of metals whose spheres gain most s electrons in r²SCAN. Beside an H, those must also match the metals that hold the electrons in our DFT code. If that leaves no O or no metal, the most changed one is added, which is that within 4 Å whose 1s level the defect moves most, up or down. In, Ga and Zn count as bonded to O within 2.65, 2.35 and 2.5 Å, and to H within 2.45, 2.2 and 2.25, and H to O within 1.3.", "film's_making": "The film is modelled by 7 cubic, periodic and stoichiometric cells of 156 atoms, with no surface and no hydrogen of their own. A learned potential cooled each from a melt, at 30 K/ps from 1,900 to 700 K, at no pressure. Most compositions were cooled more slowly, but those like this one then tend to crystallise. 1 more of this film's cells was dropped for beginning to crystallise. r²SCAN relaxed the cells to zero pressure, though a cube keeps a shear stress of about 1 GPa, and aged them: it put a vacancy (neutral, and +2) or a proton at each O, or a hydride beside each metal atom, relaxed, undid that and relaxed again, and kept any form that was over 0.04 eV lower with no O–O or metal–metal bond. A wider search can still find lower ones. A sputtered or ALD film isn't made so, and its structure may differ.", "known_errors": "Against PySCF's r²SCAN with all electrons in 11 small molecules, the gradients at In, Ga and Zn were on average 10 to 12% too small with the usual potentials, and 2 to 4% with semicore ones, which free the next s and p shells. With either they were about 4% too small at O, and 3% too large at H. In four cells of amorphous InGaZnO₄, semicore potentials raised In's by 10%, Ga's by 9% and Zn's by 4%. No value here is corrected for that. In five defects' cells with the usual potentials, a cutoff of 600 eV or four k-points moved an element's in r²SCAN by under 1% on average. No larger cell was tried, and no second code has repeated a film.", "lab_check": "Against seven measured couplings of Zn, Ga and O in crystalline oxides and hydroxides, r²SCAN's median miss was 20%, which misses our bar of 15%, LAK's 20% and HSE06's 18%. r²SCAN's were 20 to 26% too small at three Ga, 43% at the one Zn, and up to 17% too large at three O. With semicore potentials, which we tried afterwards, its median miss was 18%. We found none at In or H, or in a film.", "series": "Quadrupole couplings: single H atoms in oxygen vacancies in amorphous Ga–Zn oxide (Ga:Zn = 1:2)", "cell": {"name": "cell 2, site 134, from a later search", "atoms_with_no_defect": "Ga24 Zn48 O84", "side_Å": 12.45, "film's_density_g/cm³": 5.14}, "charge": "−1", "hydrogen_is": "H on metal", "metals_about_the_vacant_site_in_the_perfect_film": "Zn4", "atoms_within_4_Å_of_the_defect_or_described_below,_by_their_numbers_in_this_cell,_xyz_in_Å": "the vacant site: 1.54 0.96 0.20; H 155: 0.00 0.00 0.00; Zn 63: 1.07 -1.06 -0.60; Zn 64: 2.38 0.52 1.68; Zn 46: 0.48 2.23 -0.51; Zn 61: -1.78 0.32 -0.10; Zn 24: 2.64 2.58 0.41; O 109: -1.70 -0.41 1.92; O 138: -0.45 -2.62 0.17; O 127: -1.44 2.24 -0.49; Zn 66: -0.27 -1.76 2.06; O 90: -1.70 -0.06 -2.16; O 74: 0.84 -0.92 -2.54; O 137: 4.14 0.04 0.88; O 82: 3.77 2.32 -1.40; Ga 1: 4.45 0.67 -0.86; O 103: 1.18 4.05 0.08; O 136: 1.54 -1.11 2.53; O 105: 0.84 2.44 -2.51; Zn 48: 0.11 0.76 -3.12; O 114: 2.76 1.77 3.18; O 111: -0.03 2.80 2.48; Zn 62: -0.88 -1.86 -2.66; O 134: 2.44 -2.33 -0.17; Zn 70: -1.36 1.26 3.00; O 140: -3.66 -0.40 0.19; O 144: 4.18 3.52 1.00; O 78: 4.11 -0.73 -1.99; Zn 35: 2.76 2.45 -3.09; Ga 7: 1.16 2.32 3.86; Zn 42: 2.82 -2.40 1.80; Ga 5: 0.44 4.44 1.76", "about_this_form": ["A wider search in r²SCAN has since found a lower form at this site and charge.", "In r²SCAN this form's highest filled level lies over the conduction edge or within 0.3 eV of it, so in a larger cell the band may take its electrons.", "The perfect film here is a lower form of the cell, to which the search for this defect led.", "Its H is bonded as at charge +1, and metals nearby trap the two further electrons. Except in Ga-rich films with no In, such forms nearly always lie over their site's form at +1 in HSE06, even with the Fermi level at the conduction edge."], "nuclei": [{"nucleus": "²H of atom 155", "is": "an H on metal", "neighbours_(and_how_many_O_each_metal_has)": "Zn at 1.62 Å (3 O), Zn at 1.82 Å (4 O); nearest O at 2.60 and 2.67 Å", "C_Q_MHz": {"r²SCAN": 0.067, "LAK": 0.069, "HSE06": 0.07}, "η": {"r²SCAN": 0.12, "LAK": 0.11, "HSE06": 0.12}}, {"nucleus": "¹⁷O of atom 78", "is": "the most changed O within 4 Å", "neighbours_(and_how_many_O_each_metal_has)": "Ga at 1.83 Å (4 O), Zn at 1.91 Å (4 O), Zn at 1.95 Å (4 O)", "from_the_defect_Å": 3.77, "in_the_perfect_film": "Ga at 1.84 Å (4 O), Zn at 1.96 Å (4 O), Zn at 2.06 Å (4 O), Zn at 2.15 Å (4 O)", "moved_from_there_Å": 0.37, "in_the_perfect_film_in_r²SCAN": {"C_Q_MHz": 3.18, "η": 0.94}, "C_Q_MHz": {"r²SCAN": 4.23, "LAK": 3.9, "HSE06": 4.4}, "η": {"r²SCAN": 0.81, "LAK": 0.86, "HSE06": 0.8}}, {"nucleus": "⁶⁷Zn of atom 63", "is": "the nearest metal to an H on metal", "neighbours": "O at 1.92, 1.96 and 2.31 Å; H at 1.62 Å; nearest metal Zn at 2.92 Å", "from_the_defect_Å": 1.62, "in_the_perfect_film": "O at 1.94, 1.96, 1.96 and 2.15 Å; nearest metal Zn at 2.82 Å", "moved_from_there_Å": 0.92, "in_the_perfect_film_in_r²SCAN": {"C_Q_MHz": 26.1, "η": 0.38}, "C_Q_MHz": {"r²SCAN": 36.1, "LAK": 37.1, "HSE06": 37.0}, "η": {"r²SCAN": 0.63, "LAK": 0.63, "HSE06": 0.66}}, {"nucleus": "⁶⁷Zn of atom 24", "is": "a metal with a share of the trapped electrons", "neighbours": "O at 1.90, 2.10 and 2.15 Å; nearest metal Zn at 2.37 Å", "from_the_defect_Å": 1.97, "in_the_perfect_film": "O at 1.88, 2.01, 2.02 and 2.12 Å; nearest metal Zn at 2.61 Å", "moved_from_there_Å": 0.06, "s_electrons_gained_in_r²SCAN": 0.12, "in_the_perfect_film_in_r²SCAN": {"C_Q_MHz": -28.5, "η": 0.72}, "C_Q_MHz": {"r²SCAN": -30.6, "LAK": -31.6, "HSE06": -32.8}, "η": {"r²SCAN": 0.33, "LAK": 0.33, "HSE06": 0.32}}, {"nucleus": "⁶⁷Zn of atom 64", "is": "a metal with a share of the trapped electrons", "neighbours": "O at 1.99, 1.99 and 2.02 Å; nearest metal Zn at 2.43 Å", "from_the_defect_Å": 1.76, "in_the_perfect_film": "O at 1.95, 1.95, 1.98 and 2.04 Å; nearest metal Zn at 2.72 Å", "moved_from_there_Å": 0.32, "s_electrons_gained_in_r²SCAN": 0.04, "in_the_perfect_film_in_r²SCAN": {"C_Q_MHz": 16.2, "η": 0.49}, "C_Q_MHz": {"r²SCAN": 12.8, "LAK": 12.4, "HSE06": 12.0}, "η": {"r²SCAN": 0.18, "LAK": 0.22, "HSE06": 0.23}}], "other_atoms_within_4_Å": {"columns": "the atom (and its neighbours), its distance from the defect in Å, C_Q in MHz in the perfect film in r²SCAN, the same here in r²SCAN, LAK and HSE06, and η here in r²SCAN", "rows": ["Zn 46 (3 O, was 4 O) 1.79 -15.6 -21.9 -22.1 -22.3 0.30", "Zn 61 (4 O and 1 H, was 4 O) 1.82 23.3 -13.1 -13.2 -13.3 0.83", "O 109 (GaZn3) 2.60 -2.10 2.54 2.46 2.62 0.85", "O 138 (GaZn3) 2.67 -3.95 -4.25 -4.10 -4.39 0.24", "O 127 (GaZn2) 2.71 4.67 4.80 4.53 4.92 0.96", "Zn 66 (4 O) 2.73 15.8 15.4 15.7 15.7 0.41", "O 90 (GaZn3) 2.75 -3.08 -2.95 -2.83 -3.10 0.49", "O 74 (Zn4) 2.83 2.21 2.58 2.54 2.63 0.18", "O 137 (GaZn2) 2.85 5.09 5.08 4.76 5.16 0.32", "O 82 (GaZn3) 3.06 -3.12 -3.20 -3.11 -3.36 0.67", "Ga 1 (4 O) 3.11 9.4 10.8 10.9 11.4 0.28", "O 103 (GaZn3) 3.11 3.11 4.11 3.86 4.17 0.20", "O 136 (Zn4) 3.12 1.92 1.87 1.79 1.89 0.22", "O 105 (Zn4) 3.16 -2.21 -2.55 -2.47 -2.56 0.16", "Zn 48 (4 O) 3.21 31.1 30.1 30.7 30.5 0.37", "O 114 (GaZn2) 3.33 2.41 3.03 2.84 3.11 0.81", "O 111 (Ga2Zn) 3.33 4.95 5.10 4.82 5.33 0.62", "Zn 62 (4 O, was 5 O) 3.36 24.4 40.1 41.0 40.3 0.15", "O 134 (Zn4) 3.38 -1.98 -3.32 -3.23 -3.37 0.51", "Zn 70 (4 O) 3.53 -19.8 -19.6 -19.9 -20.4 0.84", "O 140 (Ga2Zn) 3.69 4.97 5.11 4.77 5.30 0.34", "O 144 (GaZn2) 3.77 5.22 5.01 4.67 5.21 0.85", "Zn 35 (4 O) 3.81 -4.0 -4.1 -4.1 -4.4 0.67", "Ga 7 (4 O) 3.92 13.2 13.7 13.8 14.4 0.70", "Zn 42 (4 O) 3.94 -17.5 -18.3 -18.5 -19.0 0.53", "Ga 5 (4 O) 3.97 16.9 13.3 13.2 13.5 0.12"]}, "run_times": ["r²SCAN ground state, with core levels and field gradients, in VASP, 2 runs (156 atoms): 482 to 676 s each on 16 vCPUs (AMD EPYC).", "LAK ground state, with core levels and field gradients, in VASP (156 atoms): 797 s on 16 vCPUs (AMD EPYC).", "HSE06 ground state, with core levels and field gradients, in VASP (156 atoms): 3,807 s on 16 vCPUs (AMD EPYC)."]}